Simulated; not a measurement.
{"formula": "CaU(PO4)2", "space_group": "Pnma", "property": "magnetic ground state among collinear orders", "method": {"name": "r²SCAN+U (U = 1 eV on uranium)", "program": "dft", "known_error": "On oxides and halides of Ce and uranium we have tested it on only two measured magnets, which are too few to give its error."}, "notes": ["The moments are spins alone, and a site's is that within a sphere whose radius is about 0.4 of its atom's shortest bond.", "The values with spin–orbit coupling rest on a further run, with no atom moved and the spins started along c. All the others leave it out. A small change in an actinide's spin doesn't show that the coupling matters little.", "The moments on uranium are the spins alone, without the orbital moment, which opposes the spin and is usually as large or larger. The real moments on uranium, and their order, may be quite different, or they may vanish.", "In our tests on UO₂, CeO₂ and CeF₃, the gap in r²SCAN+U was about 1 to 3 eV too narrow (against the measured gaps in Chen and Kaltsoyannis, J. Phys. Chem. C 126, 11426, 2022; Lukens et al., Chemical Science, 2023; and Itoh et al., Journal of Luminescence, 2009).", "With spin–orbit coupling a gap in r²SCAN+U is usually too narrow, so it needn't be nearer the real one than the gap without."], "caution": "Some of these results are doubtful; see the notes after them.", "values": {"magnetic_order": "ferromagnetic", "kind_of_order_is_decided_in_this_method": false, "net_moment_μB_per_formula_unit": 2.0, "magnetisation_T": 0.16, "site_moments_μB": {"U": 1.72}, "with_spin_orbit": {"sizes_of_spin_moments_μB": {"U": 1.6}, "net_spin_moment_μB_per_formula_unit": 1.88}, "without_it_on_the_same_k_points": {"sizes_of_spin_moments_μB": {"U": 1.72}, "net_spin_moment_μB_per_formula_unit": 2.0}, "list_of_orders": [{"order": "parallel spins", "energy_meV_per_magnetic_atom": 0}, {"order": "spins opposed in half of the U–U pairs at 5.22 Å, half at 5.77 Å and none at 7.14 Å", "energy_meV_per_magnetic_atom": 0.1}, {"order": "spins opposed in none of the U–U pairs at 5.22 Å, half at 5.77 Å and half at 7.14 Å", "energy_meV_per_magnetic_atom": 0.1}, {"order": "spins opposed in half of the U–U pairs at 5.22 Å, half at 5.77 Å and half at 7.14 Å", "energy_meV_per_magnetic_atom": 0.1}, {"order": "spins opposed in all of the U–U pairs at 5.22 Å, none at 5.77 Å and all at 7.14 Å", "energy_meV_per_magnetic_atom": 0.2}]}, "structure": {"cell": {"a": 13.954, "b": 6.97, "c": 6.156}, "sites": [["Ca", "4c", 0.1193, 0.25, 0.1063], ["U", "4c", 0.3727, 0.25, 0.8713], ["P", "4c", 0.1287, 0.25, 0.6015], ["P", "4c", 0.3714, 0.25, 0.3711], ["O", "4c", 0.034, 0.25, 0.7302], ["O", "4c", 0.2099, 0.25, 0.7699], ["O", "4c", 0.2876, 0.25, 0.208], ["O", "4c", 0.4611, 0.25, 0.2254], ["O", "8d", 0.1329, 0.0733, 0.4512], ["O", "8d", 0.1295, 0.5775, 0.0285]], "relaxed_in": "r²SCAN+U (U = 1 eV on uranium)", "starting_structure": "a measured one from the Crystallography Open Database"}, "ground_state": {"method": "r²SCAN+U", "program": "dft", "energy_above_hull_meV_per_atom": 0}, "notes_on_the_results": {"notes": ["By their coarse meshes of k-points, the list's energies can be several meV off.", "The lowest orders that were compared lie within 1 meV per magnetic atom of each other, so in this method the crystal would order only below about 10 K, if at all, unless other pairs of spins couple more strongly.", "Learned potentials relaxed some other structures of this formula and put them higher, and DFT didn't calculate them, so one may still be lower.", "The magnetic order is undecided, since the lowest states are too close to rank with confidence. One of them has a net moment of 1.0 μB per formula unit, and the values are for another.", "This is the lowest state found from 14 collinear starts. The list's distances and energies, per U, are from rougher runs with fewer k-points, on the structure relaxed from parallel spins. In the rougher runs, an opposed order at +0.2 meV per U has a gap in r²SCAN+U that is 0.10 eV wider than parallel spins'. The list leaves out further states, from +0.2 up.", "The electrons with a U may settle in several states, and this is the lowest that a search found in this cell.", "The ground state's band edges weren't searched for again with spin–orbit coupling, so its gap with that may be too wide."]}}